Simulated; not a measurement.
{"formula": "ZrMn2Al5", "space_group": "I4/mmm", "property": "optical response and colour of a metal", "method": {"name": "r²SCAN", "program": "dft", "known_error": "In our tests on 21 metals, its reflectance near 633 nm missed the measured one by 4 percentage points in the median, but by 19 to 28 in copper, TiN and AuAl₂, and in an earlier test by 38 in VN."}, "notes": ["The spectrum is that of independent particles, without local fields or spin–orbit coupling. The free electrons' damping isn't calculated, but taken as 0.1 eV. The transitions between bands are smeared by 0.1 eV, and their lifetimes, which would smooth peaks and dips, are left out.", "A reflectance is a flat surface's at normal incidence, and the colour is that of its mirror reflection in daylight. They and ε are means over polarisations. The film is free-standing and has that mean ε, and the sunlight is AM1.5G. The sphere is far smaller than the wavelength, and a value for a range is a mean over photon energy.", "These are the figures of the magnetic order that is given, and can change much with that order. The plasma energy and colour can be far off if the moments are false.", "The lowest plasmon is taken as the first energy at which ε₁ rises through zero with an ε₂ under 2, or under 5 if that zero is sharp. The strongest peak of energy loss can lie far higher. Over 8 eV ε₁ often grazes zero, so the plasmon can be many eV wide, and another zero could have counted. Its energy hasn't been tested against measurement.", "The remaining notes are on the crystal's structure and ground state.", "r²SCAN can give a metal moments that are too large, or that the real one lacks, and can choose the wrong order."], "structure": {"cell": {"a": 3.973, "c": 15.551}, "sites": [["Zr", "2a", 0, 0, 0], ["Mn", "4e", 0, 0, 0.2428], ["Al", "2b", 0, 0, 0.5], ["Al", "8g", 0, 0.5, 0.1385]], "relaxed_in": "r²SCAN", "starting_structure": "a calculated one from the Open Quantum Materials Database"}, "values": {"unscreened_plasma_energy_of_free_electrons_eV": 3.03, "least_unscreened_plasma_energy_over_polarisations_eV": 2.05, "polarisation_of_plasmon_and_onset": "across c", "lowest_plasmon_eV": 17.14, "interband_onset_eV": null, "reflectance_percent": {"450 nm": 52, "550 nm": 52, "633 nm": 56, "650 nm": 55}, "permittivity_at_633_nm": {"ε1": 3.8, "ε2": 25}, "interband_ε2": {"0.5 eV": 49, "0.75 eV": 31, "1 eV": 36, "1.25 eV": 34, "1.5 eV": 24, "2 eV": 24, "3 eV": 16, "5 eV": 12}, "colour_CIELAB": {"L*": 78, "a*": 1, "b*": 1, "C*": 1}, "sunlight_absorbed_by_an_opaque_piece_percent": 44, "daylight_through_a_10_nm_film_percent": 20, "width_of_hyperbolic_range_eV": 0.0, "absorption_of_a_small_sphere_in_water_um2_per_um3": {"400 to 700 nm": 12, "700 to 1350 nm": 4.3}, "mean_interband_ε2_from_800_to_2500_nm": 33}, "ground_state": {"method": "r²SCAN", "program": "dft", "energy_above_hull_meV_per_atom": 0, "magnetic_order": "ferromagnetic"}, "notes_on_the_results": {"notes": ["The free electrons' plasma energy is 3.03 eV (3.4 across c and 2.1 along c). The plasmon is given for light polarised across c, where the crystal conducts best. That polarisation's ε₁ first rises through zero at 0.70 eV, but with an ε₂ of 31 that is too damped to count as a plasmon. The lowest zero that is sharp, or has little loss, is the plasmon at 17.14 eV.", "Up to 8 eV, the mean ε₂ of the transitions between bands has a local peak of 37 at 1.1 eV. For light polarised across c, the ε₂ of the transitions between bands is already over 1 at 0.3 eV, the lowest energy that is looked at, so no onset is given. A clear window, in which it stays under 1 just above the plasmon, is looked for only where the plasmon lies under 5 eV.", "The absorption of a small sphere of it in water has no strong, clear peak between 0.5 and 5 eV, but rises to 44 μm² per μm³ by 5 eV. The sphere's plasmon needs ε₁ near −3.5 and a small ε₂.", "From 2.42 eV to 4.18 eV, ε₁ is negative for one polarisation and positive for another, and that is the widest of several such stretches. But to count as hyperbolic it has to be larger in size than ε₂ in both, and no such range is 0.05 eV wide. Within that stretch it comes nearest at 2.50 eV, where ε is 2.1 + 19i across c and −3.1 + 27i along c."]}, "run_times": {"this_property": ["r²SCAN single point with independent-particle optics (8 atoms, 784 k-points, 53 empty bands, spin-polarised): 16 min on 4 vCPUs (AMD EPYC)."]}}